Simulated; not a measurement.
{"series": "adsorption of a growth species, as the face changes (reaction: GaCH₃(g) → GaCH₃*; crystal: GaAs; cover: none)", "what_changes": "the face", "about": "These values are gathered from the members' own records, and the series may have further members that aren't given here. A pair of members is compared in the methods that have both. The methods disagree on it if two put it in opposite orders, each by more than any stated margin, and it's otherwise too close to tell if one is within that margin. Signs are counted likewise. A percentage is null where the mean size is within the margin. Agreement between methods doesn't show that they're right.", "quantities": [{"quantity": "the adsorption energy, in eV", "methods_and_checks": ["Plane-wave PAW DFT on slabs in the DFT code, with no zero-point terms. A learned potential proposed the structures, r²SCAN+rVV10 converged them, and any other method is a single point on those. This sort of step hasn't been checked against measurements. Where 17 of our saddles' energies from the gas were set against experiments, mostly for small molecules on silicon and metals, r²SCAN+rVV10 was off by 0.38 eV on average (70% of their mean size), and too low in 16. On the same structures the error was 0.30 eV (55%) in rev-vdW-DF2, 0.28 eV (51%) in RPBE. RPBE has no dispersion term, so can put a state that dispersion binds, as it does a large adsorbed molecule, far too high. The methods' agreement is therefore also counted without it."], "members": [{"member": "(001)-c(4×4)α", "note": "Its own record lists a doubt. It opens a bond of the surface's as it binds.", "r²SCAN+rVV10": -2.23, "HSE06-D3(BJ)": -2.43, "rev-vdW-DF2": -2.0, "RPBE": -1.48}, {"member": "(001)-c(4×4)β", "note": "Its own record lists a doubt. It opens a bond of the surface's as it binds.", "r²SCAN+rVV10": -2.24, "HSE06-D3(BJ)": -2.29, "rev-vdW-DF2": -1.72, "RPBE": -1.24, "ωB97M-V": -2.07}, {"member": "(001)-β2(2×4)", "note": "Its own record lists a doubt.", "r²SCAN+rVV10": -2.76, "HSE06-D3(BJ)": -2.83, "rev-vdW-DF2": -2.18, "RPBE": -1.49, "ωB97M-V": -2.65}, {"member": "(110)", "r²SCAN+rVV10": -1.92, "HSE06-D3(BJ)": -1.96, "rev-vdW-DF2": -1.63, "RPBE": -1.17, "ωB97M-V": -1.56}, {"member": "(111)A-2×2", "r²SCAN+rVV10": -1.62, "HSE06-D3(BJ)": -1.66, "rev-vdW-DF2": -1.25, "RPBE": -0.71}, {"member": "(111)B-2×2", "note": "Its own record lists a doubt. It opens a bond of the surface's as it binds.", "r²SCAN+rVV10": -2.02, "HSE06-D3(BJ)": -2.14, "rev-vdW-DF2": -1.63, "RPBE": -1.09, "ωB97M-V": -1.77}], "agreement": {"margin": 0.03, "all methods but RPBE": {"on_each_member's_sign": {"agree": 6, "disagree": 0}, "on_each_pair's_order": {"agree": 13, "disagree": 0, "too_close_to_tell": 2}}, "all methods": {"on_each_member's_sign": {"agree": 6, "disagree": 0}, "on_each_pair's_order": {"agree": 12, "disagree": 1, "too_close_to_tell": 2}}, "HSE06-D3(BJ) against r²SCAN+rVV10": {"on_each_member's_sign": {"agree": 6, "disagree": 0}, "on_each_pair's_order": {"agree": 14, "disagree": 0, "too_close_to_tell": 1}, "mean_difference": -0.0867, "mean_absolute_difference_as_percent_of_the_mean_size": 4.1, "mean_absolute_difference_in_changes_between_members_as_percent_of_their_mean_size": 15.4}, "rev-vdW-DF2 against r²SCAN+rVV10": {"on_each_member's_sign": {"agree": 6, "disagree": 0}, "on_each_pair's_order": {"agree": 13, "disagree": 0, "too_close_to_tell": 2}, "mean_difference": 0.397, "mean_absolute_difference_as_percent_of_the_mean_size": 18.6, "mean_absolute_difference_in_changes_between_members_as_percent_of_their_mean_size": 35.8}, "ωB97M-V against r²SCAN+rVV10": {"on_each_member's_sign": {"agree": 4, "disagree": 0}, "on_each_pair's_order": {"agree": 6, "disagree": 0}, "mean_difference": 0.223, "mean_absolute_difference_as_percent_of_the_mean_size": 10.0, "mean_absolute_difference_in_changes_between_members_as_percent_of_their_mean_size": 30.3}, "RPBE against r²SCAN+rVV10": {"on_each_member's_sign": {"agree": 6, "disagree": 0}, "on_each_pair's_order": {"agree": 12, "disagree": 1, "too_close_to_tell": 2}, "mean_difference": 0.935, "mean_absolute_difference_as_percent_of_the_mean_size": 43.9, "mean_absolute_difference_in_changes_between_members_as_percent_of_their_mean_size": 49.1}}}]}